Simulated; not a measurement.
{"formula": "GaSb", "crystal": "GaSb", "space_group": "F-43m", "property": "how much a point defect lowers the lattice thermal conductivity", "of": {"defect": "H between the atoms", "charge": -1, "unpaired_electrons": 0, "masses_amu": {"H": 1.0}, "1e20_per_cm3_as_percent_of_the_atoms": 0.29}, "series": ["Defects between the atoms in GaSb, at a charge of −1, as scatterers of heat", "H between the atoms in GaSb, at each charge, as a scatterer of heat", "H between the atoms in different crystals, at a charge of −1, as a scatterer of heat"], "method": {"programs": "VASP 6.6.1 for the forces, phono3py 4.13 for three-phonon scattering and the Boltzmann equation, FourPhonon 1.3 for four-phonon scattering, and our own scripts for the sum over the three lowest branches, isotope scattering (by Tamura's formula), relaxations, force constants and T-matrix", "steps": ["The defect's spin and starting structure were taken from a separate search of ours in VASP, among several structures. By that search's energies in r²SCAN+rVV10, set against HSE06's band edges, this is its stable charge for Fermi levels from 0.42 to 0.88 eV above the valence-band top, in a gap of 0.88 eV.", "It was relaxed in r²SCAN in supercells of 64 and 216 sites, and from r²SCAN's structure in HSE06 and in PBEsol in 64, each at that method's own lattice constants, in a uniform background charge. Since one k-point can distort a defect in the small supercell, r²SCAN relaxed it there with 4 symmetric ones, and the force that one alone then leaves was taken out of the other two methods' relaxations. Its distances and stretching constants are given for the large supercell in r²SCAN, and for the small one in the other two.", "In each of those, force constants were calculated for the guest and its first neighbours, and for any far-moved or spin-bearing atoms and their neighbours, by moves of ±0.02 Å, with symmetry used for equivalent atoms. HSE06 and PBEsol take the change from the small supercell to the large one from r²SCAN. Further out, to about 12 Å, the change in the force constants comes from the defect's strain and the pure crystal's third-order constants.", "Each phonon's rate of scattering is the T-matrix's, which holds to all orders for one defect in an endless crystal (after Mingo and others, 2010). It's averaged over the defect's orientations, multiplied by the concentration, and added to the phonon's other rates. A rate that is given for a frequency is a weighted mean over the phonons within about 12% of it, each scaled to it as the fourth power (or within about 20% and as the square, for the pure crystal's). So near a sharp resonance it can be far from the rate at that very frequency. Mass and bonds interfere, so their separate parts don't add up to the whole. A resonance here is a frequency at which one scattering channel's phase shift rises through an odd multiple of π/2, where that channel scatters as strongly as it can. It may be sharp or very broad, and is counted only if the shift goes on by at least 0.1π before it falls back. The shifts are found with the crystal's spectrum smoothed over about 0.2% of its highest frequency, so a resonance that needs a sharper feature of that spectrum, such as a flat band's edge, isn't counted. In 200 tests on coarser grids of frequencies and wavevectors, 96% gave the same result within 3%. In the others the lowest resonance moved by up to 60%, or was found on only one grid.", "The pure crystal was relaxed in each method, at 0 K and with no thermal expansion. HSE06's was relaxed in r²SCAN with the hybrid's change in the forces and stress added, as found in a supercell of 64 atoms.", "Its harmonic force constants come from moving each atom by ±0.02 Å, in r²SCAN in a supercell of 216 atoms. HSE06's and PBEsol's are those, plus the method's own difference from r²SCAN in 64 atoms. Each supercell has one k-point, away from Γ, and a cutoff of 420 eV. The host's Ga has its d shell in the PAW core. The dipoles' long-range part has VASP's Born charges in PBEsol, and the electronic permittivity in r²SCAN from our DFT code. It's multiplied by 1.07 in HSE06 and 0.92 in PBEsol, as fitted to their distant force constants.", "Its third- and fourth-order constants were fitted to the forces in small, randomly shaken supercells, in r²SCAN and in PBEsol. HSE06 has no fit of its own. It takes r²SCAN's, with the third order multiplied by 1.07, the ratio of the two methods' cubic forces in one shaken supercell.", "The conductivity is the lattice's alone, with three-phonon, four-phonon and natural isotope scattering, and is a mean over directions unless one is named. Relaxation times were summed over a mesh of 29,791 wavevectors, except in the three lowest branches, which our own script summed over 6,000 distinct ones that crowd towards Γ. There the three- and four-phonon rates are interpolated, with the three-phonon ones near Γ calculated on meshes two and four times as fine. For longer waves than were calculated, both are taken to fall as the square of the frequency. What the full solution of the Boltzmann equation adds to the relaxation times' result was taken from a mesh of 9,261 wavevectors, and the tunnelling between branches was added."], "known_error": "This method missed our pass mark against measurements at 300 K. For 11 impurities that give few free carriers, r²SCAN's added thermal resistivity is typically off by a factor of 1.6, either way, where the mark was 1.5. The worst three are off by 2.5 to 3, and the conductivity itself typically by 22%. Of 21 pairs of their samples that differ clearly, 15 are in the right order. A twelfth impurity gave no result. No interstitial is in that check. It's much worse for dopants that give free carriers. For five in Si, 3C-SiC and GaN, the measured added resistivity is typically four times r²SCAN's, and can be far more, probably because the carriers' own scattering is left out. So these values aren't those of a crystal with that many free carriers. The change in the force constants is cut off beyond the nearest atoms, in every method alike. Against r²SCAN's own forces for a frozen sound wave, on ten dopants, that put the bonds' part of the scattering off by about 10% in the middle of the acoustic band, and by a typical factor of 1.5 (2.7 at worst) at the lowest frequencies tested, either way. Against published calculations of 12 defects, r²SCAN's added resistivity is within 40% for nine. For three shallow dopants it's about two to four times smaller than theirs, which we haven't explained."}, "results": {"r²SCAN": {"mean_conductivity_at_300_K_without_free_carriers_W_per_m_K": {"pure": 36.0, "1e17 per cm³": 35.9, "1e18 per cm³": 35.4, "1e19 per cm³": 31.3, "1e20 per cm³": 18.3, "1e21 per cm³": 7.22}, "defects_per_cm3_that_lower_it_by": {"a tenth": 7.2e+18, "half": 1.1e+20}, "with_1e20_defects_per_cm3": {"fall_at_300_K_percent": 49, "added_thermal_resistivity_at_300_K_m_K_per_kW": 27, "conductivity_at_300_K_with_part_of_the_scattering_W_per_m_K": {"the change of the bonds alone, as if the guest had no mass": 18.3}, "other_conductivities_W_per_m_K": {"at 200 K": {"pure": 58.8, "with_defects": 24.7}, "at 400 K": {"pure": 25.2, "with_defects": 14.6}, "at 600 K": {"pure": 15.2, "with_defects": 10.3}, "with boundaries that limit free paths to 20 nm, at 300 K": {"pure": 4.6, "with_defects": 3.52}, "with boundaries that limit free paths to 100 nm, at 300 K": {"pure": 11.0, "with_defects": 6.7}, "with boundaries that limit free paths to 1000 nm, at 300 K": {"pure": 23.4, "with_defects": 12.0}}, "below_which_half_of_the_heat_is_carried_by_relaxation_times_at_300_K": {"frequency_THz": {"pure": 1.2}, "free_path_nm": {"pure": 530}}, "mean_scattering_rates_of_phonons_at_300_K_per_ns": {"0.5 THz": {"by_the_defects": 0.098, "by_their_bonds_alone": 0.098, "in_the_pure_crystal": 1.8}, "1 THz": {"by_the_defects": 2.9, "by_their_bonds_alone": 2.9, "in_the_pure_crystal": 2.5}, "1.5 THz": {"by_the_defects": 48, "by_their_bonds_alone": 48, "in_the_pure_crystal": 15}, "2 THz": {"by_the_defects": 51, "by_their_bonds_alone": 51}, "3 THz": {"by_the_defects": 37, "by_their_bonds_alone": 37, "in_the_pure_crystal": 50}}}, "lowest_resonance": {"frequency_THz": 2.6}, "the_guest's_neighbours": [{"to": "1 Ga", "distance_Å": 1.62, "stretching_constant_eV_per_Å2": 8.7}, {"to": "3 Ga", "distance_Å": 2.7, "stretching_constant_eV_per_Å2": -0.2}, {"to": "3 Sb", "distance_Å": 3.06, "stretching_constant_eV_per_Å2": 0.2}, {"to": "3 Sb", "distance_Å": 3.15, "stretching_constant_eV_per_Å2": 0.8}], "principal_stiffnesses_against_moving_that_atom_alone_eV_per_Å2": {"H": [1.6, 1.6, 10.2]}}, "PBEsol": {"mean_conductivity_at_300_K_without_free_carriers_W_per_m_K": {"pure": 29.6, "1e17 per cm³": 29.5, "1e18 per cm³": 29.0, "1e19 per cm³": 25.3, "1e20 per cm³": 15.1, "1e21 per cm³": 6.39}, "defects_per_cm3_that_lower_it_by": {"a tenth": 6.3e+18, "half": 1.1e+20}, "with_1e20_defects_per_cm3": {"fall_at_300_K_percent": 49, "added_thermal_resistivity_at_300_K_m_K_per_kW": 32, "conductivity_at_300_K_with_part_of_the_scattering_W_per_m_K": {"the change of the bonds alone, as if the guest had no mass": 15.1}, "other_conductivities_W_per_m_K": {"at 200 K": {"pure": 49.8, "with_defects": 20.9}, "at 400 K": {"pure": 20.4, "with_defects": 11.9}, "at 600 K": {"pure": 11.8, "with_defects": 8.18}, "with boundaries that limit free paths to 20 nm, at 300 K": {"pure": 4.13, "with_defects": 3.11}, "with boundaries that limit free paths to 100 nm, at 300 K": {"pure": 9.46, "with_defects": 5.65}, "with boundaries that limit free paths to 1000 nm, at 300 K": {"pure": 19.6, "with_defects": 9.79}}, "below_which_half_of_the_heat_is_carried_by_relaxation_times_at_300_K": {"frequency_THz": {"pure": 1.2}, "free_path_nm": {"pure": 420}}, "mean_scattering_rates_of_phonons_at_300_K_per_ns": {"0.5 THz": {"in_the_pure_crystal": 1.9}, "1 THz": {"in_the_pure_crystal": 3.7}, "1.5 THz": {"in_the_pure_crystal": 24}, "2 THz": {"in_the_pure_crystal": 53}, "3 THz": {"in_the_pure_crystal": 98}}}, "lowest_resonance": {"frequency_THz": 1.5}, "the_guest's_neighbours": [{"to": "1 Ga", "distance_Å": 1.66, "stretching_constant_eV_per_Å2": 7.3}, {"to": "3 Ga", "distance_Å": 2.68, "stretching_constant_eV_per_Å2": -0.3}, {"to": "3 Sb", "distance_Å": 3.02, "stretching_constant_eV_per_Å2": 0.2}, {"to": "3 Sb", "distance_Å": 3.18, "stretching_constant_eV_per_Å2": 0.7}], "principal_stiffnesses_against_moving_that_atom_alone_eV_per_Å2": {"H": [1.3, 1.3, 8.7]}}}, "structure": {"host": {"cell_in_Å": {"r²SCAN": {"a": 6.136}, "PBEsol": {"a": 6.127}}, "sites_in_r²SCAN": [["Ga", "4a", 0.0, 0.0, 0.0], ["Sb", "4c", 0.25, 0.25, 0.25]], "starting_structure": "a calculated one from the Materials Project"}, "the_guest's_place_in_r²SCAN_as_fractions_of_the_cell": [0.251, 0.251, 0.75], "nearby_atoms_in_r²SCAN_in_Å_from_the_guest_with_x_along_a_and_y_in_the_plane_of_a_and_b": [["H", 0.0, 0.0, 0.0], ["Ga", 0.94, 0.94, 0.94], ["Ga", -1.55, -1.55, 1.57], ["Ga", -1.56, 1.57, -1.55], ["Ga", 1.56, -1.56, -1.55], ["Sb", 0.0, 0.0, -3.05], ["Sb", -3.06, 0.0, 0.01], ["Sb", 0.0, -3.06, 0.0], ["Sb", -0.06, 3.15, -0.05], ["Sb", 3.15, -0.06, -0.05], ["Sb", -0.05, -0.05, 3.16]]}, "notes": {"on all the methods": ["These values are for this defect alone, spread at random, with no clusters or precipitates. The higher concentrations may be far more than the crystal can dissolve.", "A charged defect comes with free carriers or with other defects that balance its charge, and their own scattering is left out, as is any heat that carriers conduct. For a shallow dopant, the free carriers can scatter more than the dopant does.", "The charge's pull on the ions is included only within the supercell. In 16 tests in r²SCAN, carrying it on to 11 Å by Coulomb's law typically raised the added resistivity by about 10% (from −4 to +21%), so it's probably a little low here, unless other charges screen that pull. The rates at the lowest frequencies typically rose by half, and at most nearly threefold, while some others fell. In 56 more tests it moved the lowest resonance by over 10% in about a tenth, and at most by a factor of two.", "Spin–orbit coupling is left out.", "In r²SCAN, the added resistivity at 1e20 per cm³ changes by 1.5% without the finest mesh of wavevectors, by relaxation times.", "In the small supercell, one k-point leaves a force of up to 0.13 eV/Å in r²SCAN on the structure that was relaxed with several. So the defect feels its periodic images strongly there, and the other methods' differences from r²SCAN are less sure.", "The pure crystal's band gap closes, or nearly so, at Γ in PBEsol. The supercells' k-points avoid Γ, and have a gap.", "The pure crystal's own force constants and scattering rates were calculated once beforehand, in 258 core-hours, which the runs below leave out.", "VASP prints its BRMIX warning once in a charged cell's first, rough run, since that starts from neutral atoms' density. That one is harmless."], "on HSE06": ["Left free, it lost some of the symmetry of r²SCAN's structure in the small supercell, but gained under 1 meV by that. The single k-point lacks that symmetry too and is the likely cause, so it was relaxed again with the symmetry held, and that is the structure used."], "on PBEsol": ["Left free, it lost some of the symmetry of r²SCAN's structure in the small supercell, but gained under 1 meV by that. The single k-point lacks that symmetry too and is the likely cause, so it was relaxed again with the symmetry held, and that is the structure used."]}, "run_times": ["r²SCAN relaxation in VASP, 3 runs (65 to 217 atoms): 598 to 1,565 s each on 32 vCPUs (AMD EPYC, Intel Xeon).", "r²SCAN relaxation in VASP (65 atoms): 55 s on 16 vCPUs (AMD EPYC).", "r²SCAN force constants in VASP (65 atoms): 1,826 s on 16 vCPUs (AMD EPYC).", "the change in the force constants, and the supercell's stability, 4 runs: 2 to 3 s each on 4 vCPUs (AMD EPYC).", "r²SCAN force constants in VASP, 6 runs (217 atoms): 1,173 to 2,064 s each on 32 vCPUs (AMD EPYC, Intel Xeon).", "the T-matrix, and the Boltzmann equation in phono3py, 3 runs: 442 to 444 s each on 16 vCPUs (AMD EPYC).", "the scattering's phase shifts, for any resonances, 3 runs: 75 to 93 s each on 16 vCPUs (AMD EPYC).", "HSE06 relaxation in VASP, 2 runs (65 atoms): 535 to 547 s each on 16 vCPUs (AMD EPYC).", "HSE06 force constants in VASP, 2 runs (65 atoms): 1,647 to 3,690 s each on 16 vCPUs (AMD EPYC, Intel Xeon).", "PBEsol relaxation in VASP, 2 runs (65 atoms): 109 to 125 s each on 16 vCPUs (AMD EPYC).", "PBEsol force constants in VASP (65 atoms): 602 s on 16 vCPUs (Intel Xeon)."]}